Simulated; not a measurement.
{"film": "amorphous InGaZnO₄ (cooled at 270 K/ps)", "defect": "one added H", "series": "Added H atoms in amorphous InGaZnO₄ (cooled at 270 K/ps), from site to site", "method": "Plane-wave PAW DFT in our DFT code, at the one k-point (¼, ¼, ¼) and at the film's own fixed lattice. r²SCAN found the structures, with the middle of a smooth cutoff at 330 eV in the searches and then at 540 eV. HSE06, DD-PBE0 and HISS are single points at those structures, at 510 eV. DD-PBE0 has 1/ε∞ = 0.279 of exact exchange, by the film's calculated ε∞, and HISS is a double range-separated hybrid. An even number of electrons was relaxed without spin, and then tested for a lower magnetic state in r²SCAN, but in the hybrids only at saddles with a narrow gap. \"HSE06, relaxed\" is no single point, but has each structure converged again in HSE06. At each charge DFT relaxed starting structures about the site, and for a full shell that stayed there a learned potential proposed more. The lowest form at the site was taken, which needn't be the lowest in the cell. Where hops were searched, it then settled, step by step, into any lower minimum that it reaches with its electrons kept, either over less than 0.2 eV or, if that minimum is no hop away, by a way no higher than its lowest hop. Values are for the settled form unless they say otherwise. H was searched throughout one sphere, of radius 3.5 Å about an O, so its forms lie at different places. At +1 it's a hydroxyl. At −1 it was searched as H⁻ on metal, and separately as a hydroxyl beside two electrons that metals trap within 4.2 Å of the H, and a level takes the lower of those in each method unless it says otherwise. That second search mostly began by drawing two metals together as the O between them made way. It had no learned potential, hops or settling, so how fast its form arises is unknown, and charge 0 wasn't started from it. A formation energy has the Fermi level at the conduction edge, counts O from ½O₂ and H from ½H₂ at rest, and has Kumagai and Oba's correction for a charge's images. A level (q/q′) is the Fermi level at which those charges tie. Levels are counted from the same method's conduction edge in the perfect cell, with its atoms at rest, so a negative one is in the gap and a positive one in the band. That edge is at Γ, from a 2×2×2 mesh. Electrons that spread over more than a quarter of the atoms are the band's, and give no value. Atoms' shares and charges, lengths and harmonic wavenumbers are r²SCAN's. A free energy adds the ideal gas and three modes for each atom that comes or goes, and no other change in the film's vibrations or edges. To see whether the glass itself had relaxed, each full shell's form was undone, with any missing O put back in the best of up to 25 holes. A form one hop away wasn't, and may include such a gain. It's the end of one of the lowest few hops, and others may end lower. In, Ga and Zn count as bonded to O within 2.65, 2.35 and 2.5 Å, and to H within 2.45, 2.2 and 2.25. A bond to O is broken or made if it passes that by 0.15 Å on both sides. Coordinates are in Å from the O, the vacant site, the H or the middle of two H.", "film's_making": "The film is modelled by 8 cubic, periodic and stoichiometric cells of 168 atoms, with no surface and no hydrogen of their own. A learned potential cooled each from a melt, at 270 K/ps from 1,900 to 700 K, at no pressure. r²SCAN relaxed the cells to zero pressure, though a cube keeps a shear stress of about 1 GPa, and aged them: it put a vacancy (neutral, and +2) or a proton at each O, or a hydride beside each metal atom, relaxed, undid that and relaxed again, and kept any form that was over 0.04 eV lower with no O–O or metal–metal bond. A wider search can still find lower ones. A sputtered or ALD film isn't made so, and its structure may differ.", "known_errors": "At 34 sites r²SCAN's search was repeated with twice the effort and another seed. Of their 60 forms, 49 kept their energy within 0.05 eV. Seven came out lower, by up to 0.4 eV (about 30% of r²SCAN's gap), and four higher, by up to 0.75. Forms in five compositions were relaxed again in cells eight times as large, in r²SCAN at the lower cutoff and with no new search. Some bare vacancies then gave their electrons to the band, and fell by 0.4 to 1.5 eV (30% of r²SCAN's gap or more), so the small cell can hold forms that a film wouldn't. They were all three neutral ones whose filled level lay within 0.3 eV of the conduction edge, three of 13 from there to 0.7, and seven of nine at +1 within 0.6, but none of 13 deeper forms. With electrons kept at the defect, 39 levels moved by 0.05 eV (root mean square; 4% of that gap), and 81 formation energies by 0.06, but 20 others, in which more than five atoms move over 0.5 Å, by 0.18 (15%). At the same structures, 16 r²SCAN levels differed in VASP by 0.04 eV, and 40 formation energies by 0.07 (root mean squares; 3 and 5% of the gap). From each method's conduction edge, 29 levels lay on average 0.57 eV higher in r²SCAN than in the RPA with G₀W₀'s edge, and 0.40 higher in HSE06 (19 and 14% of G₀W₀'s gap). DD-PBE0's and HISS's differed from the RPA's by 2 and 5% of it (root mean squares), though their gaps are 17% wider. Those tests were made before the hydroxyl was searched at −1. With about twice the starts its energy stayed within 0.05 eV at 17 of 24 sites, fell at six, by up to 0.3 eV (about 25% of r²SCAN's gap), and rose at one, by 0.4. A site then also starts from the whole cell's other minima, which lowered about one in eight, by a median of 0.3 eV and up to 1.2. Others may be missed by as much. In cells eight times as large, 20 forms with two electrons trapped beside one H were relaxed again too. Five of the nine whose filled level lay over r²SCAN's conduction edge or within 0.3 eV of it gave them to the band, but none of 11 deeper ones. With their electrons kept, their levels moved by 0.05 eV (root mean square; 3% of r²SCAN's gap). With the hydroxyl, 13 r²SCAN levels differed in VASP by 0.02 eV (2% of the gap), and 11 lay on average 0.57 eV over the RPA's, HSE06's 0.36 over, DD-PBE0's 0.04 under and HISS's 0.06 over (19, 12, 1 and 2% of G₀W₀'s gap). The correction for images puts its whole charge at the H, which by a model of two point charges lowers its level by about 0.02 eV.", "lab_check": "We found no measured thermodynamic level or formation energy of this defect in an amorphous film, so those and their trends with composition are unchecked. r²SCAN and HSE06 make H a shallow donor in crystalline ZnO, In₂O₃ and β-Ga₂O₃, as H or muonium is observed to be, while DD-PBE0 and HISS put its (+1/−1) level 0.3 eV under β-Ga₂O₃'s conduction edge. In dense amorphous InGaZnO₄ each method makes the lowest H⁺ stabler than the lowest H⁻ up to the conduction edge, in all eight cells, and in HSE06 no neutral atom was stable at any of 58 sites, as measured carriers and muons imply. A hydroxyl beside two trapped electrons, which was searched after that check, is stabler than the cell's lowest H⁺ at the edge in one of them in DD-PBE0 and HISS, and in none in r²SCAN or HSE06. With no bar set, H⁻'s filled level there (at the 50 or so sites where it stood out from the valence band) was on average 27% shallower in HSE06 than a measured state that grows with H but may be OH's, and 3 to 6% deeper in HISS and DD-PBE0. Five of hydrogen's harmonic wavenumbers in crystalline ZnO and In₂O₃ were 5.3% from measured ones in r²SCAN (root mean square, with the stretches' anharmonicity taken out), which just misses our bar of 5%. HSE06's gap of amorphous InGaZnO₄ is 21% under measured ones, and DD-PBE0's and HISS's are 8 to 9% over.", "cell": {"atoms": "In24 Ga24 Zn24 O96", "side_Å": 12.96, "film's_density_g/cm³": 5.75}, "site": "cell 8, site 107, an O that was chosen at random, apart from its cell's others", "cell's_gap_eV": {"r²SCAN": 1.33, "HSE06": 2.42, "DD-PBE0": 3.39, "HISS": 3.34, "HSE06, relaxed": 2.45}, "calculated_static_permittivity_in_the_correction": 12.3, "charges": [{"charge": "+1", "starting_structures": "55, of which 13 went to another place or bonding", "hydrogen_is": "a hydroxyl", "hydrogen": [{"nearest_O_Å": 0.982, "next_O_Å": 1.71, "between_those_O_Å": 2.65, "nearest_O's_metals": "Ga at 1.85 Å (4 O), Ga at 1.99 Å (5 O)", "Bader_charge_e": 0.62}], "from_the_chosen_site_Å": 1.73, "film's_change": {"furthest_move": "Zn by 1.32 Å", "move_over_0.5_Å": "1 Zn and 1 O", "bonds_broken": "2 Zn–O", "bonds_made": "2 Zn–O"}, "atoms_within_3.5_Å_xyz": "H 0.00 0.00 0.00; O 0.11 -0.97 -0.10; O 0.24 1.57 0.65; Ga 1.79 -1.23 -0.83; O -1.79 -0.46 1.66; Zn -2.05 1.28 0.75; Zn 0.06 0.71 2.47; Ga -1.07 -2.16 0.99; O 2.00 0.44 -1.65; Zn 2.02 1.88 -0.30; Ga 1.04 1.01 -3.12; O 0.21 -3.45 0.35; O -0.48 2.03 -2.78", "H's_wavenumbers_cm⁻¹": [3356, 1228, 727], "formation_energy_eV": {"r²SCAN": -0.74, "HSE06": -0.53, "DD-PBE0": -0.12, "HISS": -0.14, "HSE06, relaxed": -0.49}, "of_which_the_images'_correction_in_r²SCAN_eV": 0.11}, {"charge": "0", "searched_without": "any start from the hydroxyl beside trapped electrons, which with one electron may be a form too, and the lowest", "starting_structures": "2, of which 2 gave electrons to the conduction band", "no_form": "r²SCAN found none here, and the hybrids weren't tried."}, {"charge": "−1", "searched_as": "H⁻ on metal", "starting_structures": "45, of which 12 went to another place or bonding and 8 gave electrons to the conduction band", "hydrogen_is": "H on metal", "hydrogen": [{"nearest_O_Å": 2.583, "its_metals": "Zn at 1.64 Å (3 O), Zn at 1.79 Å (4 O)", "Bader_charge_e": -0.44}], "from_the_chosen_site_Å": 2.7, "film's_change": {"furthest_move": "O by 1.47 Å", "move_over_0.5_Å": "6 O, 1 Ga and 1 Zn", "bonds_broken": "1 In–O, 1 Ga–O and 2 Zn–O", "bonds_made": "1 In–O, 1 Ga–O and 2 Zn–O"}, "atoms_within_3.5_Å_xyz": "H 0.00 0.00 0.00; Zn 1.03 1.26 -0.17; Zn -0.07 -1.23 1.30; O -2.19 -0.88 1.05; In -2.27 -1.11 -1.02; O 1.88 0.52 -1.92; O 1.55 -0.24 2.30; O -0.99 -2.73 -1.01; Zn 0.35 0.78 -3.06; O 0.41 3.16 -0.38; O -1.30 -0.46 -2.91; O 1.25 -2.81 1.21; O 2.78 1.72 0.56; O 0.03 2.41 2.38; O -3.21 0.90 -1.02", "H's_wavenumbers_cm⁻¹": [1534, 872, 576], "highest_filled_Kohn–Sham_level_with_over_8%_on_H,_where_near_or_over_the_valence_edge_eV": {"r²SCAN": -1.07, "HSE06": -2.06, "DD-PBE0": -3.01, "HISS": -2.86}, "formation_energy_eV": {"r²SCAN": 1.16, "HSE06": 1.05, "DD-PBE0": 0.65, "HISS": 0.74}, "of_which_the_images'_correction_in_r²SCAN_eV": 0.14}, {"charge": "−1", "searched_as": "a hydroxyl beside two trapped electrons", "starting_structures": "96, of which 40 gave electrons to the conduction band, 15 went to another place or bonding and 4 trapped their charge elsewhere in the film, but the structure given came from a search of the whole cell, whose runs are in that one's record", "hydrogen_is": "a hydroxyl", "hydrogen": [{"nearest_O_Å": 0.979, "next_O_Å": 2.06, "between_those_O_Å": 2.87, "nearest_O's_metals": "Zn at 1.94 Å (4 O), Zn at 2.03 Å (4 O), In at 2.49 Å (4 O)", "Bader_charge_e": 0.6}], "trapped_electrons": {"of_the_highest_filled_level": "In with 4 O has 24% (and gains 0.70 e), In with 4 O has 14% (and gains 0.40 e)", "closest_of_those_metals": "In–In at 2.75 Å, against 3.10 in the perfect film"}, "from_the_chosen_site_Å": 2.85, "film's_change": {"furthest_move": "O by 1.50 Å", "move_over_0.5_Å": "5 O and 1 Ga", "bonds_broken": "3 In–O, 1 Ga–O and 2 Zn–O", "bonds_made": "1 Ga–O and 1 Zn–O"}, "atoms_within_3.5_Å_xyz": "H 0.00 0.00 0.00; O 0.29 -0.63 -0.69; O 0.81 1.48 1.17; Zn 1.82 0.52 -1.38; Zn 1.13 -2.15 0.19; O -2.42 1.65 0.31; In -2.92 -0.42 0.15; Ga 1.95 0.51 2.17; O 2.47 -1.05 1.29; O 1.09 2.39 -1.51; In -1.60 -1.81 -1.83; Ga 1.13 3.02 0.29", "H's_wavenumbers_cm⁻¹": [3498, 966, 827], "trapped_electrons'_Kohn–Sham_level_eV": {"r²SCAN": -0.73, "HSE06": -1.37, "DD-PBE0": -2.25, "HISS": -1.91, "HSE06, relaxed": -1.52}, "formation_energy_eV": {"r²SCAN": 0.08, "HSE06": -0.21, "DD-PBE0": -0.63, "HISS": -0.59, "HSE06, relaxed": -0.27}, "of_which_the_images'_correction_in_r²SCAN_eV": 0.09}], "level_(+1/−1)_from_the_conduction_edge_eV": {"r²SCAN": 0.41, "HSE06": 0.16, "DD-PBE0": -0.25, "HISS": -0.22, "HSE06, relaxed": 0.11}, "that_level_with_each_form_at_−1_eV": {"searched as H⁻ on metal": {"r²SCAN": 0.95, "HSE06": 0.79, "DD-PBE0": 0.39, "HISS": 0.44}, "searched as a hydroxyl beside two trapped electrons": {"r²SCAN": 0.41, "HSE06": 0.16, "DD-PBE0": -0.25, "HISS": -0.22, "HSE06, relaxed": 0.11}}, "stable_charge_at_the_conduction_edge,_before_any_hop": {"r²SCAN": "+1", "HSE06": "+1", "DD-PBE0": "−1", "HISS": "−1", "HSE06, relaxed": "+1"}, "those_methods_agree_on_it": false, "notes": ["At charge +1, the film doesn't go back once the defect is undone, but in r²SCAN stays 0.29 eV over where it began.", "In the first form at −1, relaxing in HSE06 led to another structure, with a move of 0.9 Å, so that has no value."], "note_on_the_runs": "A run of rough relaxations has up to four, with the time of all and the steps of the longest.", "run_times": ["rough r²SCAN relaxations of a search, in our DFT code, 32 runs (168 to 169 atoms): 49 to 625 s each on 8 vCPUs (AMD EPYC, Intel Xeon).", "relaxations with a learned potential, and not DFT, 2 runs (169 atoms): 7 to 8 s each on one shared H100.", "r²SCAN relaxation and single point, in our DFT code, 5 runs (168 to 169 atoms): 237 to 683 s each on 8 vCPUs (AMD EPYC, Intel Xeon).", "single points in HSE06, DD-PBE0, HISS, with the search for lower states, in our DFT code, 3 runs (168 to 169 atoms): 39 to 53 s each on one H200.", "HSE06 relaxation and single point, in our DFT code, 3 runs (168 to 169 atoms): 20 to 29 s each on one H200.", "r²SCAN force constants by finite differences, in our DFT code, 3 runs (169 atoms): 242 to 573 s each on 8 vCPUs (AMD EPYC).", "the molecule H₂ in each method, in our DFT code (2 atoms): 52 s on one H200.", "rough r²SCAN relaxations of a search, in our DFT code, 26 runs (168 to 169 atoms): 180 to 2,168 s each on 4 vCPUs (AMD EPYC, Intel Xeon).", "single points in HSE06, DD-PBE0, HISS, with the search for lower states, in our DFT code (169 atoms): 73 s on one H100.", "HSE06 relaxation and single point, in our DFT code (169 atoms): 31 s on one H100.", "single points in r²SCAN, HSE06, DD-PBE0, HISS, with the search for lower states, in our DFT code (168 atoms): 117 s on one H200.", "single points in HSE06, with the search for lower states, in our DFT code (168 atoms): 37 s on one H200."]}